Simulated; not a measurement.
{"material": "amorphous SiO₂/largely crystalline HfO₂ with an oxide layer of 50% Gd and 50% Ho", "family": "dipole layers between amorphous silica and largely crystalline hafnia", "design": {"dopant": "Ho", "codopant": "Gd", "share": 50}, "added_cations_1e14_per_cm2": {"Gd": 3.63, "Ho": 3.63}, "method": "Learned potentials made this structure. NEP89 quenched the two films, and PET-MAD relaxed them, and then, with every mass set to 25 u, melted the middle of the stack at 5000 K, held it at 3200 K for 4.5 ps, cooled it to 1400 K in 9 ps and then to 100 K, and relaxed it. r²SCAN in VASP at 420 eV (PAW, Γ point, dipole correction) then relaxed it for up to 12 steps, towards 0.12 eV/Å. Atoms tagged 0 stayed where the potentials put them, and those tagged 2 moved as one body. A threshold shift is the vacuum step of a blank, which is the same stack with a layer of HfO₂, less this stack's. The learned potential is poor for open 4f shells, so it melted Y in place of Gd, and only the DFT relaxation tells the two apart. There Gd is trivalent, with its 4f electrons held in the core, so their levels are left out of the gap. The learned potential is poor for open 4f shells, so it melted Y in place of Ho, and only the DFT relaxation tells the two apart. There Ho is trivalent, with its 4f electrons held in the core, so their levels are left out of the gap. Our DFT code has no PAW file of Eu, Gd or Yb with 4f in the core, so VASP calculated these cells. The undoped ones are our DFT code's.", "check_against_measurements": "This method missed its check: for six elements, differences between mean shifts were 0.32 V off, where 0.25 was allowed and predicting no change gives 0.44. That supports a large change's direction, and not its size. The other quantities are unchecked. Measured with Gd alone, in other stacks: about −0.35 V from a cap of unknown dose, though +0.11 V without the gate's silicon overlayer (Caraveo-Frescas et al., Applied Physics Letters, 2012). No measured shift was compared for Ho.", "limits": "There is no silicon channel, gate metal or fixed charge, and the layer was put at the interface by hand. The potentials have no explicit long-range electrostatics. PET-MAD's energies favour large dipoles more than r²SCAN's do, so it probably exaggerates differences between layers. The slab's free faces can set its gap. The melt's height is fixed by an assumed volume for each oxide, which the added thickness mostly repeats.", "note": "This is one small glass. Its step scatters from glass to glass by 0.6 to 1.2 V, depending on the layer, so only the mean of many is a prediction. A state's shares are of its weight inside VASP's PAW spheres, and another division would give other shares.", "caution": "Some of these results are doubtful; see the notes after them.", "zero_of_the_shifts": "The blank only adds HfO₂ to HfO₂, which should shift nothing, yet its vacuum step lies 0.26 ± 0.05 V from that of the stack with no layer, for an unknown cause. So the zero of these shifts is unsure by about that much, and those from the blank were mostly more negative than the measured ones.", "threshold_shift_of_all_cells_V": {"mean": -0.358, "standard_error": 0.07, "cells": 127, "mean_from_the_stack_with_no_layer": -0.099}, "r2SCAN": {"vacuum_step_hafnia_less_silica_eV": -1.336, "slab_gap_eV": 3.757, "highest_filled_state_shares": {"O": 0.92, "Si": 0.0, "Hf": 0.08, "Ho": 0.0, "Gd": 0.0}, "lowest_empty_state_shares": {"O": 0.15, "Si": 0.0, "Hf": 0.85, "Ho": 0.0, "Gd": 0.0}, "threshold_shift_V": 0.245, "largest_force_left_eV_per_angstrom": 0.245, "dopants": {"Gd": {"effective_coordination_number": 5.28, "oxygen_bond_angstrom": 2.275, "share_of_its_oxygens_on_Si": 0.67, "share_of_its_oxygens_on_Hf": 0.33}, "Ho": {"effective_coordination_number": 5.19, "oxygen_bond_angstrom": 2.249, "share_of_its_oxygens_on_Si": 0.39, "share_of_its_oxygens_on_Hf": 0.61}}, "Si_O_Si_bridges": 42, "oxygens_on_one_Si": 12, "O_O_bonds": 0}, "structure_from_the_learned_potentials": {"cell_angstrom": [10.5, 10.5, 29.0], "elements": "O O O Si O O Si Si O O O O O O Si O O Si Si O O O Si O O Si Si Si Si O O O Si Si O O O O O O O O O Si O Si O O O O O O Si Si Si O Si O Si O Si O O Si O Si Si O O O O O O O Hf Hf O O O Hf O O O Hf O Hf Hf O O O O Hf O Hf O O Hf O Hf O Hf O O Hf O Hf O O O O O O Hf O O O O Hf Hf Hf O O O O O Hf O Hf O O O Hf Hf Hf O O Hf O Hf O O O O O O Ho Ho O O O O O Ho Gd O Gd O O Gd Gd Ho O O O", "tags": "01010100010011000111100111110000001010000111001100110011100000001111001121211112211112222111111121111222212212222111221122211112121121122122112111111111111111111111", "positions_angstrom": [[1.491, 1.993, 8.732], [2.141, 4.319, 10.076], [9.067, 2.102, 5.226], [4.885, 0.09, 12.837], [9.126, 8.83, 7.384], [4.229, 6.721, 12.291], [10.117, 4.784, 8.108], [3.852, 3.66, 6.395], [1.049, 8.034, 7.451], [5.407, 8.512, 9.753], [8.272, 7.332, 5.384], [5.706, 0.946, 7.953], [7.153, 1.966, 9.848], [0.296, 10.16, 8.838], [5.2, 6.271, 7.01], [8.322, 10.027, 5.189], [3.523, 3.583, 7.955], [0.489, 1.055, 9.57], [4.716, 5.884, 13.661], [0.411, 4.095, 12.23], [7.656, 8.066, 11.206], [2.605, 4.09, 5.483], [10.39, 8.672, 8.387], [1.188, 0.701, 11.02], [9.439, 6.602, 12.131], [8.396, 2.339, 10.846], [6.613, 9.128, 10.553], [0.884, 4.909, 10.918], [1.323, 4.971, 5.858], [8.034, 4.657, 5.58], [4.728, 7.453, 6.004], [4.507, 6.543, 8.457], [7.152, 0.854, 8.704], [3.943, 8.838, 6.3], [2.964, 7.92, 10.313], [4.949, 4.838, 6.306], [10.244, 4.953, 9.717], [9.481, 3.463, 7.404], [6.614, 1.457, 5.508], [8.233, 0.871, 7.485], [0.058, 4.29, 5.118], [7.464, 9.992, 9.519], [1.978, 1.858, 13.069], [4.048, 7.953, 9.118], [1.112, 4.947, 7.486], [1.286, 8.006, 5.838], [9.682, 1.899, 9.923], [3.336, 2.19, 10.494], [4.82, 10.1, 5.873], [6.773, 6.34, 7.271], [8.138, 3.842, 11.209], [9.912, 7.802, 9.663], [9.26, 3.594, 5.787], [5.319, 1.043, 6.363], [2.663, 3.045, 9.24], [3.544, 0.061, 11.955], [2.586, 1.321, 11.658], [9.29, 6.03, 7.469], [9.034, 8.709, 5.759], [0.013, 8.662, 5.11], [8.076, 6.075, 6.387], [2.578, 8.879, 5.45], [1.52, 6.485, 5.361], [8.101, 0.973, 5.862], [6.331, 5.768, 13.36], [2.779, 7.332, 11.837], [9.309, 7.864, 11.161], [1.537, 6.265, 11.627], [3.565, 8.89, 7.879], [4.25, 2.17, 5.967], [5.374, 1.539, 13.241], [8.595, 1.464, 12.225], [7.016, 5.42, 23.184], [3.626, 4.74, 13.925], [4.304, 5.657, 23.284], [3.906, 8.787, 19.282], [2.501, 8.593, 17.929], [5.134, 3.715, 19.446], [0.096, 7.263, 19.655], [4.42, 1.754, 23.323], [8.328, 0.305, 23.325], [10.004, 8.448, 17.308], [2.492, 5.548, 17.966], [9.294, 1.846, 19.331], [9.732, 5.681, 14.669], [7.085, 7.347, 22.497], [1.522, 3.613, 21.714], [5.382, 7.37, 23.716], [0.102, 3.537, 23.303], [7.204, 4.932, 17.002], [1.624, 7.217, 15.688], [1.334, 3.896, 17.865], [7.292, 1.394, 18.912], [8.75, 9.45, 15.916], [8.354, 1.414, 21.069], [4.808, 6.966, 14.926], [9.678, 9.127, 23.119], [2.747, 6.867, 20.399], [3.842, 5.457, 19.582], [7.602, 9.214, 17.973], [6.762, 3.295, 18.186], [8.144, 8.105, 23.89], [8.431, 6.23, 21.352], [9.294, 5.156, 22.877], [5.811, 2.003, 21.89], [3.741, 1.998, 19.044], [2.834, 2.163, 22.241], [5.014, 5.444, 21.469], [2.576, 2.41, 17.567], [2.45, 5.069, 22.72], [3.099, 0.046, 23.482], [8.603, 9.06, 21.408], [6.506, 3.925, 21.735], [5.328, 2.061, 17.393], [3.378, 9.344, 21.192], [10.47, 3.589, 19.32], [10.377, 6.816, 23.363], [4.293, 8.983, 22.953], [9.166, 8.701, 19.241], [6.19, 0.196, 17.633], [4.751, 3.704, 23.798], [5.612, 0.064, 23.443], [8.139, 3.344, 22.782], [8.761, 2.906, 17.566], [9.929, 0.051, 19.052], [9.345, 5.494, 19.6], [10.24, 5.508, 17.639], [9.505, 1.848, 22.66], [2.599, 3.766, 19.944], [0.326, 0.399, 23.27], [4.951, 7.03, 18.915], [9.118, 4.39, 16.116], [6.948, 0.164, 21.817], [1.059, 7.206, 17.596], [7.673, 7.838, 15.526], [2.997, 7.397, 23.179], [1.807, 0.267, 21.75], [7.713, 4.032, 20.009], [1.414, 6.874, 21.971], [5.918, 8.818, 21.55], [0.374, 1.874, 21.176], [0.186, 5.196, 21.304], [0.956, 8.843, 22.086], [4.844, 0.121, 19.229], [8.094, 9.891, 13.924], [0.316, 7.489, 13.871], [3.442, 8.495, 15.548], [8.08, 6.894, 18.909], [6.038, 9.813, 11.909], [10.123, 8.984, 11.971], [10.49, 9.553, 14.805], [8.299, 3.351, 14.6], [6.587, 7.161, 17.358], [1.694, 3.814, 14.011], [2.42, 0.841, 19.917], [7.296, 1.484, 14.116], [2.279, 8.208, 13.098], [0.626, 3.611, 15.959], [8.367, 4.901, 12.977], [6.596, 8.181, 13.674], [10.302, 0.272, 12.984], [7.529, 0.58, 16.122], [5.03, 9.048, 17.092], [4.845, 9.582, 14.111]]}, "structure_after_r2SCAN": {"cell_angstrom": [10.5, 10.5, 29.0], "elements": "O O O Si O O Si Si O O O O O O Si O O Si Si O O O Si O O Si Si Si Si O O O Si Si O O O O O O O O O Si O Si O O O O O O Si Si Si O Si O Si O Si O O Si O Si Si O O O O O O O Hf Hf O O O Hf O O O Hf O Hf Hf O O O O Hf O Hf O O Hf O Hf O Hf O O Hf O Hf O O O O O O Hf O O O O Hf Hf Hf O O O O O Hf O Hf O O O Hf Hf Hf O O Hf O Hf O O O O O O Ho Ho O O O O O Ho Gd O Gd O O Gd Gd Ho O O O", "tags": "01010100010011000111100111110000001010000111001100110011100000001111001121211112211112222111111121111222212212222111221122211112121121122122112111111111111111111111", "positions_angstrom": [[1.491, 1.993, 8.732], [2.208, 4.299, 10.056], [9.067, 2.102, 5.226], [4.949, 0.065, 12.786], [9.126, 8.83, 7.384], [4.385, 6.641, 12.218], [10.117, 4.784, 8.108], [3.852, 3.66, 6.395], [1.049, 8.034, 7.451], [5.421, 8.502, 9.746], [8.272, 7.332, 5.384], [5.706, 0.946, 7.953], [7.114, 1.926, 9.876], [0.327, 10.138, 8.857], [5.2, 6.271, 7.01], [8.322, 10.027, 5.189], [3.523, 3.583, 7.955], [0.506, 1.043, 9.573], [4.93, 5.808, 13.581], [0.376, 4.003, 12.104], [7.722, 8.074, 11.167], [2.605, 4.09, 5.483], [10.39, 8.672, 8.387], [1.215, 0.743, 11.024], [9.519, 6.703, 12.194], [8.408, 2.349, 10.784], [6.657, 9.114, 10.5], [0.945, 4.865, 10.88], [1.323, 4.971, 5.858], [8.034, 4.657, 5.58], [4.728, 7.453, 6.004], [4.507, 6.543, 8.457], [7.152, 0.854, 8.704], [3.943, 8.838, 6.3], [2.984, 7.846, 10.307], [4.949, 4.838, 6.306], [10.303, 4.994, 9.702], [9.481, 3.463, 7.404], [6.614, 1.457, 5.508], [8.233, 0.871, 7.485], [0.058, 4.29, 5.118], [7.498, 9.965, 9.456], [2.062, 1.904, 13.049], [4.058, 7.949, 9.111], [1.112, 4.947, 7.486], [1.286, 8.006, 5.838], [9.659, 1.844, 9.854], [3.387, 2.145, 10.459], [4.82, 10.1, 5.873], [6.773, 6.34, 7.271], [8.184, 3.884, 11.013], [9.942, 7.762, 9.641], [9.26, 3.594, 5.787], [5.319, 1.043, 6.363], [2.698, 3.007, 9.231], [3.573, 0.031, 11.953], [2.637, 1.319, 11.66], [9.29, 6.03, 7.469], [9.034, 8.709, 5.759], [0.013, 8.662, 5.11], [8.076, 6.075, 6.387], [2.578, 8.879, 5.45], [1.52, 6.485, 5.361], [8.101, 0.973, 5.862], [6.532, 5.694, 13.244], [2.916, 7.234, 11.823], [9.385, 7.905, 11.149], [1.66, 6.137, 11.728], [3.565, 8.89, 7.879], [4.25, 2.17, 5.967], [5.409, 1.53, 13.164], [8.618, 1.525, 12.184], [7.281, 5.281, 22.912], [3.845, 4.682, 13.898], [4.569, 5.518, 23.012], [4.228, 8.638, 19.062], [2.79, 8.465, 17.751], [5.424, 3.587, 19.226], [0.382, 7.13, 19.466], [4.686, 1.616, 23.052], [8.593, 0.167, 23.054], [10.286, 8.299, 17.117], [2.78, 5.427, 17.744], [9.572, 1.71, 19.106], [10.239, 5.438, 14.498], [7.351, 7.209, 22.226], [1.787, 3.474, 21.443], [5.648, 7.231, 23.445], [0.367, 3.399, 23.032], [7.509, 4.833, 16.836], [1.878, 7.125, 15.548], [1.655, 3.75, 17.692], [7.558, 1.294, 18.715], [9.007, 9.376, 15.798], [8.628, 1.26, 20.821], [5.064, 6.919, 14.829], [9.944, 8.989, 22.847], [3.05, 6.741, 20.148], [4.14, 5.337, 19.339], [7.868, 9.075, 17.789], [7.037, 3.171, 17.964], [8.41, 7.967, 23.619], [8.696, 6.091, 21.081], [9.559, 5.018, 22.606], [6.076, 1.865, 21.619], [4.031, 1.876, 18.846], [3.1, 2.025, 21.97], [5.28, 5.305, 21.197], [2.909, 2.296, 17.356], [2.715, 4.931, 22.449], [3.364, -0.092, 23.211], [8.868, 8.922, 21.137], [6.771, 3.787, 21.464], [5.617, 1.92, 17.178], [3.642, 9.218, 20.934], [10.755, 3.444, 19.101], [10.642, 6.678, 23.092], [4.559, 8.845, 22.682], [9.448, 8.55, 19.025], [6.46, 0.071, 17.505], [5.016, 3.566, 23.526], [5.877, -0.074, 23.172], [8.404, 3.205, 22.51], [9.02, 2.778, 17.365], [10.163, -0.087, 18.791], [9.614, 5.343, 19.369], [10.546, 5.39, 17.462], [9.771, 1.71, 22.389], [2.888, 3.645, 19.697], [0.592, 0.261, 22.999], [5.259, 6.869, 18.673], [9.43, 4.262, 15.98], [7.213, 0.025, 21.546], [1.35, 7.076, 17.45], [8.016, 7.725, 15.333], [3.262, 7.259, 22.908], [2.073, 0.129, 21.478], [8.001, 3.893, 19.768], [1.679, 6.736, 21.7], [6.184, 8.68, 21.279], [0.637, 1.74, 20.912], [0.452, 5.054, 21.045], [1.221, 8.705, 21.815], [5.144, 0.005, 19.088], [8.304, 9.897, 13.823], [0.532, 7.47, 13.823], [3.684, 8.418, 15.46], [8.395, 6.766, 18.653], [6.115, 9.837, 11.84], [10.238, 9.056, 11.854], [10.699, 9.515, 14.679], [8.52, 3.283, 14.506], [6.887, 7.028, 17.149], [1.781, 3.932, 13.918], [2.688, 0.731, 19.664], [7.341, 1.474, 14.099], [2.46, 8.144, 13.069], [0.855, 3.416, 15.875], [8.6, 4.805, 12.85], [6.811, 8.119, 13.537], [10.316, 0.284, 12.939], [7.793, 0.484, 16.029], [5.297, 8.924, 16.975], [5.025, 9.548, 14.055]]}, "notes_on_the_results": {"known_limit": "Where our DFT code holds a lanthanide's 4f shell in the core, it uses pslibrary's PAW files with an added f projector. That projector was set by agreement with VASP, so a repeat in VASP isn't wholly independent. "}, "run_times": ["melt and quench of 2 cells with the learned potential PET-MAD, 64 runs (164 atoms): 2,110 to 5,670 s each on 4 vCPUs (AMD EPYC, Intel Xeon).", "r²SCAN relaxation in VASP, 128 runs (164 atoms): 1,532 to 10,243 s each on 16 vCPUs (AMD EPYC, Intel Xeon).", "HSE06 single point in VASP, 4 runs (164 atoms): 1,679 to 2,540 s each on 16 vCPUs (AMD EPYC, Intel Xeon)."]}